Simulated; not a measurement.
{"formula": "ThOSe", "space_group": "P4/nmm", "property": "an insulator's band gap by Slater's half-occupation idea, a semilocal stand-in for GW", "method": {"name": "the DFT-1/2 method, starting from the crystal as relaxed in r²SCAN", "program": "VASP 6.6.1; Quantum ESPRESSO 7.5 for the free atoms' tabulated potentials", "run_in": "PBEsol-1/2", "in_general": "Ferreira, Marques and Teles's method (2008) adds to PBEsol the change in an atom's potential on losing half an electron, cut off to give the widest gap. It is self-consistent, without spin–orbit coupling. Against Tran and Blaha's measured gaps (2017), ours average 0.3 eV too wide for 32 semiconductors (at worst 1.0), and too narrow for five wide-gap oxides (0.5), seven wide-gap halides (1.0), and copper(I) oxide and halides (0.9). Quantum ESPRESSO's atomic code gives that change in the potential, and VASP the levels. Our own scripts trim the change, add it to the PAW data, choose the shells and radii, and find the band edges.", "caveats": ["Its base functional and its rule for d shells were kept here partly because the alternatives overshot measured gaps further, and this crystal may have been among those compared."]}, "caution": "Some of these results are doubtful; see the notes after them.", "values": {"band_gap_in_PBEsol-1/2_in_eV": 2.0, "excess_of_the_least_direct_gap_over_the_band_gap_in_PBEsol-1/2_in_eV": 0}, "structure": {"origin_choice": 2, "cell": {"a": 4.038, "c": 7.071}, "sites": [["Th", "2c", 0.25, 0.25, 0.1876], ["O", "2a", 0.75, 0.25, 0], ["Se", "2c", 0.25, 0.25, 0.6384]], "relaxed_in": "r²SCAN", "starting_structure": "a measured one from the Crystallography Open Database"}, "notes_on_the_results": {"notes": ["Band gap in PBEsol-1/2, by VASP, on the structure that r²SCAN gave: 2.00 eV, direct, at Γ.", "In plain PBEsol, the valence top's projection on the atoms' orbitals is 74% Se p and 15% O p. Half an electron was taken from Se 4p.", "The radius was scanned on a coarser k-mesh, where plain PBEsol gives a gap of 0.71 eV. With Se 4p's potential cut off at 1.66, 1.94 and 2.27 Å, the gap is 1.85, 2.00 and 1.81 eV, so 1.92 Å was taken, at the peak of a curve through those.", "With the correction, O 2p holds 22% of the top on that mesh, short of the quarter from which a shell is corrected. Correcting it too would give 2.24 eV there, in place of 2.00. That threshold is only a convention, and a like crystal may fall on its other side.", "With the correction, the projection is 71% Se p and 22% O p at the valence top, and 46% Th f and 44% Th d at the conduction bottom.", "Band gap in r²SCAN itself, by our DFT code in the ground state: 1.23 eV, direct, at Γ."]}, "run_times": {"this_calculation": ["VASP, PBEsol-1/2 ground state and band-edge search, with the coarser runs that choose the correction (6 atoms, 72 k-points): 85 s on 16 vCPUs (Intel Xeon)."]}}